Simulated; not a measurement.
{"formula": "Nd3Ni13B2", "space_group": "P6/mmm", "property": "relaxed structure and ground state", "method": {"name": "PBE+D3", "program": "our DFT code", "in_general": "The crystal is relaxed with density functional theory in our DFT code, a plane-wave PAW code, using PBE+D3, with spin. That is PBE, a GGA functional, with the D3(BJ) correction for dispersion forces. DFT starts from a learned potential's guess (PET-MAD or PET-OMat) where that lies near the starting structure, and from the starting structure too where the guess goes far. A few collinear magnetic orders are tried wherever a moment survives, and the relaxation keeps the starting symmetry unless such an order lowers it. All this is at 0 K, for perfectly ordered crystals, without zero-point energy, spin–orbit coupling or a Hubbard U.", "caveats": ["Holding 4f in the core can leave false steps in formation energy against La and Lu, which keep it in the valence. We haven't measured them in PBE+D3. A frozen 4f shell overstates the lanthanides' contraction. In our r²SCAN tests against measured cells, insulators' volumes were typically 2% too large with Pr or Nd and 1 to 2% too small with Dy to Tm, against 0.5% too large with Y, La or Lu.", "Our PAW files hold the 4f electrons of Nd in the core, as those of a trivalent ion, so its 4f moments and levels are left out unless a method treats that shell by name."]}, "notes": ["Nd is calculated as trivalent, with its 4f electrons held in the core, so their moment and levels are left out. Its PAW file is pslibrary's, regenerated by Quantum ESPRESSO 7.5's atomic code with an added f projector that was set by agreement with VASP.", "Holding 4f in the core can leave false steps in formation energy against La and Lu, which keep it in the valence. We haven't measured them in PBE+D3. A frozen 4f shell overstates the lanthanides' contraction. In our r²SCAN tests against measured cells, insulators' volumes were typically 2% too large with Pr or Nd and 1 to 2% too small with Dy to Tm, against 0.5% too large with Y, La or Lu."], "values": {"volume_Å3_per_atom": 12.92, "density_g_per_cm3": 8.69, "formation_energy_eV_per_atom": -0.369, "band_gap_eV": 0.0, "magnetic_order_without_4f_moments": "antiferromagnetic", "net_spin_moment_without_4f_moments_μB_per_formula_unit": 0.0, "largest_atomic_spin_moment_without_4f_moments_μB": 0.28}, "structure": {"cell": {"a": 4.978, "c": 10.835}, "sites": [["Nd", "1a", 0, 0, 0], ["Nd", "2e", 0, 0, 0.3278], ["Ni", "3g", 0.5, 0, 0.5], ["Ni", "4h", "1/3", "2/3", 0.3191], ["Ni", "6i", 0.5, 0, 0.1334], ["B", "2c", "1/3", "2/3", 0]], "relaxed_in": "PBE+D3", "starting_structure": "a measured one from the Crystallography Open Database", "before_relaxation": {"space_group": "P6/mmm", "cell": {"a": 5.005, "c": 10.904}, "sites": [["Nd", "1a", 0, 0, 0], ["Nd", "2e", 0, 0, 0.328], ["Ni", "3g", 0.5, 0, 0.5], ["Ni", "4h", "1/3", "2/3", 0.323], ["Ni", "6i", 0.5, 0, 0.134], ["B", "2c", "1/3", "2/3", 0]]}}, "measured": ["Measured at an unlisted temperature: a = 5.005 Å and c = 10.904 Å (Dopovidi Akademii Nauk Ukrains'koi RSR, Seriya A: Fiziko-Matematichni Ta Tekhnichni Nauki 43, 87, 1981; COD 1510785). The relaxed volume is 1.7% smaller. In the measured cell, the relaxed fractional coordinates put every atom within 0.05 Å of its measured place."], "notes_on_the_results": {"notes": ["Relaxed Nd₃Ni₁₃B₂: space group P6/mmm, 18 atoms in the primitive cell, 12.92 Å³ per atom, 8.69 g/cm³", "Neighbours: Nd1 has 6 B at 2.87 Å, 12 Ni at 2.88 Å and 2 Nd at 3.55 Å. Nd2 has 18 Ni (6 at 2.88, 6 at 3.11 and 6 at 3.26 Å) and 2 Nd at 3.55 and 3.73 Å. Ni1 has 8 Ni (4 at 2.43 and 4 at 2.49 Å) and 4 Nd at 3.11 Å [icosahedron]. Ni2 has 9 Ni (3 at 2.43, 3 at 2.47 and 3 at 2.87 Å) and 3 Nd at 2.88 Å. Ni3 has 2 B at 2.04 Å (90° apart), 6 Ni (2 at 2.47 and 4 at 2.49 Å) and 4 Nd (2 at 2.88 and 2 at 3.26 Å) [1 more Ni at 2.89 Å]. B has 6 Ni at 2.04 Å and 3 Nd at 2.87 Å [BNi₆Nd₃ tricapped trigonal prism].", "Formation energy: −0.369 eV per atom, from double hcp Nd (space group P6_3/mmc), ferromagnetic fcc Ni (space group Fm-3m) and α-rhombohedral B (space group R-3m).", "Magnetism: undecided, since the lowest states are too close to rank with confidence. One has a net moment of 1.3 μB per formula unit, and the results here are for another, which is antiferromagnetic, with no net moment. Spins are parallel out to 6.59 Å, and opposed in all of the Ni2–Ni2 pairs at 6.91 Å and in none at 6.96 Å. The spins form (001) layers 2.0 to 6.9 Å apart, three up and three down. The moments within atomic spheres, whose radii are about 0.4 of each atom's shortest bond and so grow with it, are Ni1 ±0.28, Ni2 ±0.17, Ni3 ±0.04 μB. DFT often gives a metal weak moments that the real one lacks, so these may not be real. Nd's 4f moment is left out, since its 4f electrons are held in the core.", "This is the lowest state found from six collinear starts. On the structure relaxed from parallel spins, rougher runs with fewer k-points give the states these energies in meV per magnetic atom, by the share of Ni2–Ni2 pairs that are opposed: this order (all at 6.91 Å and none at 6.96 Å), −0.2; parallel (0.3 μB on only 3/7 of the Ni), 0; no moments, +3.3. With the full k-points, and relaxed only where that promised a gain, this state lies 0.3 meV per magnetic atom below parallel spins. Relaxing this order promised next to no gain, so its structure is the one to which the parallel start relaxed. The atoms that count as magnetic here are 54% of the Ni.", "Band gap (PBE+D3): none, so it is a metal. The density of states at the Fermi level, averaged over about 0.1 eV, is 0.68 per eV per atom."]}, "run_times": {"this_calculation": ["The learned potential PET-OMat, first guess at the structure, which DFT may not use (18 atoms): 7 s on 4 vCPUs (AMD EPYC).", "Our DFT code, PBE+D3 single point, 5 runs (18 atoms): from 8 s (196 k-points, light settings) to 68 s (196 k-points, spin-polarised, light settings) on 4 vCPUs (AMD EPYC), summing to 2.7 min.", "Our DFT code, PBE+D3 single point, 6 runs (spin-polarised): from 17 s (36 atoms, 98 k-points, light settings) to 2.7 min (36 atoms, 96 k-points, light settings) on 16 vCPUs, summing to 6.8 min.", "Our DFT code, PBE+D3 relaxation (18 atoms, 256 k-points, spin-polarised, 6 steps): 91 s on 16 vCPUs (Intel Xeon).", "Our DFT code, PBE+D3 single point with band energies (36 atoms, 300 k-points, bands at 66 k-points, spin-polarised): 2.6 min on 16 vCPUs (Intel Xeon).", "s-dftd3, D3 dispersion energies at several volumes (18 atoms): 2 s on 4 vCPUs (AMD EPYC).", "Together these used 3.1 vCPU-hours."]}}